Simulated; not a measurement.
{"formula": "Ir2FeGa", "space_group": "P4/mmm", "property": "magnetocrystalline anisotropy and orbital moments", "method": {"name": "r²SCAN with spin–orbit coupling, in the projected form, by second variation, summed by tetrahedra", "program": "dft", "known_error": "On 20 ferromagnetic metals in our tests, given their measured structures and orders, it had the measured easy direction for 16 and the anisotropy constant within a factor of two for 10, but another order can reverse its sign. r²SCAN has no unique form for spins that can tilt. On 60 random magnets with small cells, in the DFT code but with smearing, older PAW data and coarser k-meshes, the spin–orbit part in its multicollinear form, which we trust less, differed from the projected form's by a median of 21%, and had the other sign for 6. In the projected form, second variation came within 10% of self-consistent runs for 56 of the 58 of those that had both."}, "notes": ["The anisotropy field is 2K/M, the magnetic hardness is √(K/μ₀M²), and the bound on the energy product is for a coercivity as large as that field.", "With so heavy an element, second variation can be a third off a self-consistent result.", "The anisotropy is for 0 K, and includes the dipolar energy. We haven't tested the orbital moments against measurements.", "The remaining notes are on the crystal's structure and ground state.", "r²SCAN puts the magnetic metals Cr, Fe and Co too low in energy beside many of their compounds, so one that has been made can seem unstable, most of all where that element is among its competing phases.", "r²SCAN can give a metal moments that are too large, or that the real one lacks, and can choose the wrong order."], "values": {"anisotropy_constant_MJ_per_m3": 10.5, "anisotropy_energy_meV_per_magnetic_atom": 3.6, "easy_axis": "c", "direction_is_clear_of_the_k_point_error": true, "anisotropy_field_T": 28, "magnetic_hardness_parameter": 3.88, "bound_on_the_energy_product_kJ_per_m3": 174, "spin_magnetisation_T": 0.94, "orbital_moments_μB": {"spins along c": {"Ir": 0.058, "Fe": 0.061}, "spins along a": {"Ir": 0.06, "Fe": 0.081}}}, "structure": {"cell": {"a": 3.021, "c": 5.994}, "sites": [["Ir", "2g", 0, 0, 0.2502], ["Fe", "1c", 0.5, 0.5, 0], ["Ga", "1d", 0.5, 0.5, 0.5]], "relaxed_in": "r²SCAN", "starting_structure": "a calculated one from the Open Quantum Materials Database"}, "ground_state": {"method": "r²SCAN", "program": "dft", "energy_above_hull_meV_per_atom": 22, "magnetic_order": "ferromagnetic"}, "notes_on_the_results": {"notes": ["Spin–orbit coupling is added to the collinear state by second variation. In r²SCAN the spin moments within atomic spheres are Ir 0.53, Fe 3.39 μB. The magnetic atoms are taken to be those of Fe.", "The easy axis is c. Spins at right angles to it, along a, cost 3.59 meV per magnetic atom more, so K = 10.50 MJ/m³, to within about 0.37 from the k-points and how they are summed.", "In meV per magnetic atom, the energy along a less that along c is made of +3.64 from spin–orbit coupling in second variation with smearing, +0.02 from removing the smearing and −0.07 from the dipolar fields between the atoms (without a sample's shape). Half the change in each element's spin–orbit energy is Ir +3.71, Fe −0.13, Ga +0.04. That splits what two elements cause together equally between them, and would add up to the first part if second order were exact.", "Orbital moments are means over a site's atoms, projected on orthogonalised (Löwdin) atomic orbitals, in second variation, and positive where parallel to the atom's spin.", "The dipolar part is summed over the spin density of the run without spin–orbit coupling. It leaves out each atom's field on itself, taking an atom to be all the points that lie nearest to it.", "In its projected form, r²SCAN sees the spin density only along the direction that is being tested, so a tilt of the spins away from that direction has no exchange field.", "The finest k-mesh has 6,912 points. The directions' energies are summed on it by tetrahedra, which have no smearing but converge more slowly with the k-mesh. The density, the spin and orbital moments and the elements' shares have a Gaussian smearing of 0.1 eV. The PAW data and the cutoff, of 627 eV, are the defaults of the DFT code.", "The remaining notes are on the crystal's structure and ground state.", "The crystal lies 22 meV per atom above another structure of this formula, one from the Materials Project in space group Fm-3m."]}, "run_times": {"this_property": ["r²SCAN single point (4 atoms, 864 k-points, spin-polarised): 18 s on 4 vCPUs (Intel Xeon).", "NumPy and SciPy, dipolar sum over the spin density: 2 s on 4 vCPUs (Intel Xeon).", "r²SCAN single point with force-theorem magnetic anisotropy, continued from the converged state (4 atoms, 864 k-points, 6,912-point k-mesh for the non-self-consistent bands, spin-polarised): 3.3 min on 4 vCPUs (Intel Xeon).", "Together these used 14 vCPU-minutes."]}}